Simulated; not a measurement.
{"formula": "LiH", "space_group": "Fm-3m", "property": "lattice thermal conductivity", "of": {"temperature_K": 600}, "method": {"name": "the phonons' Boltzmann equation with three-phonon, four-phonon and isotope scattering, and wave-like tunnelling between branches, on forces from r²SCAN", "program": "The DFT code, phono3py 4.13 and FourPhonon 1.3, with our own scripts for the force constants", "known_error": "In our tests near 300 K, some in PBEsol, crystals that were too anharmonic for this method or had imaginary modes came out at 0.3 to 4 times the measured value."}, "notes": ["Wavevectors q are in the reciprocal axes of the conventional cell.", "The remaining notes are on the crystal's structure and ground state.", "The gap in r²SCAN is typically 20 to 30% too narrow, by our tests."], "caution": "Some of these results are doubtful; see the notes after them.", "values": {"conductivity_W_per_m_K": null}, "structure": {"cell": {"a": 4.005}, "sites": [["Li", "4a", 0, 0, 0], ["H", "4b", 0.5, 0.5, 0.5]], "relaxed_in": "r²SCAN", "starting_structure": "a measured one, of the deuterated compound, from the Crystallography Open Database"}, "measured": ["The measured thermal conductivity of the lattice is 15 W/(m K), at 300 K (quoted by Toher et al., arXiv:1407.7789, 2014).", "Defects scatter too, so a real sample's value tends to lie below a perfect crystal's."], "ground_state": {"method": "r²SCAN", "program": "dft", "energy_above_hull_meV_per_atom": 0, "magnetic_order": "none"}, "notes_on_the_results": {"notes": ["The conductivity isn't settled, since at 600 K the calculated widths of its phonons are on average 9.7% of their frequencies, and we trust this perturbation theory only up to 8%. The fitted force constants give no imaginary phonon.", "The solution itself came to 8.51 W/(m K), as a mean over directions. That and the figures below may be far off, and count as no values. In our tests, crystals that were too anharmonic mostly came out at 0.4 to 0.9 times their measured conductivities, but CuI at 4 times. The force constants were fitted to the forces in 72 randomly displaced supercells, with Born charges found by perturbation theory with r²SCAN.", "The heat capacity is 4.21 MJ/(m³ K). In displacements as large as classical thermal motion's, the cubic forces are 29% of the harmonic ones. The strongest bonds set that figure, which says little of a loosely held atom. Over all the modes, most of which carry little heat, the phonons' widths are on average 9.7% of their frequencies. Four-phonon collisions make 30% of the scattering of those that carry the heat.", "Half of the heat is carried by phonons below 215 cm⁻¹, and nine tenths below 388, in a spectrum that reaches 1125 and whose widest gap runs from 530 to 606. Half is carried by free paths of over 7.5 nm, in modes that hold 1.9% of the heat capacity. Half is carried by phonons that are faster than 6.6 km/s, and half by those that live longer than 1.1 ps. These medians follow whichever modes still carry the heat, so more scattering can raise them.", "By frequency, 23% of the heat is carried below 100 cm⁻¹, and from there, in steps of 50 cm⁻¹, the shares are 10, 12, 14, 15, 10, 6, 3 and 1%, with 5% above 500. By branch, counted from the lowest at each wavevector, they are 19, 36, 40, 1, 4 and 0%.", "These are the 8 modes with the largest shares of the heat on this mesh of 9,261 wavevectors, each with its number of equivalent wavevectors, its frequency, speed and lifetime, and their joint share: branch 3 at q = (1/21, 1/21, 1/21), ×8, 77 cm⁻¹, 11 km/s, 12 ps, 7.4%; branch 1 at q = (2/21, 0, 0), ×6, 62 cm⁻¹, 7.7 km/s, 14 ps, 3.0%; branch 2 at q = (2/21, 0, 0), ×6, 62 cm⁻¹, 7.7 km/s, 14 ps, 3.0%; branch 2 at q = (2/21, 2/21, 0), ×12, 87 cm⁻¹, 7.5 km/s, 5.9 ps, 1.9%; branch 3 at q = (1/7, 1/21, 1/21), ×24, 139 cm⁻¹, 10 km/s, 1.7 ps, 1.9%; branch 3 at q = (1/7, 1/7, 1/21), ×24, 186 cm⁻¹, 10 km/s, 1.8 ps, 1.8%; branch 2 at q = (4/21, 2/21, 0), ×24, 134 cm⁻¹, 6.8 km/s, 3.8 ps, 1.7%; branch 3 at q = (5/21, 1/7, 1/21), ×48, 241 cm⁻¹, 9.2 km/s, 0.97 ps, 1.5%. The modes nearest Γ also stand for the longer waves that the mesh misses, so their shares, and those of the lowest frequencies, depend on the mesh. The four-phonon rates are sampled at random, so the lifetime and share of a mode that is scattered mostly that way can be far off.", "It would be 53% higher without four-phonon scattering, 4% higher with one isotope of each element, and 2% lower by relaxation times, which treat every collision as resisting the flow. Tunnelling between modes gives 7% of it, or 0.56 W/(m K), which is left out of the shares of the heat above. Our own correction for the longest sound waves, which phono3py's mesh samples poorly, gives 8% of the conductivity. In grains of 100 nm, whose walls scatter every phonon, it is 7.22 W/(m K), or 85% as much. Of the heat in those grains, tunnelling aside, half is carried below 241 cm⁻¹ and nine tenths below 405, and the lowest three branches carry 94%. Tunnelling isn't calculated again for the mean values without four-phonon scattering, with one isotope of each element and in grains, but is held at 0.56 W/(m K).", "By the fitted force constants, the lowest optical mode at Γ is 606 cm⁻¹, with 87% of its kinetic energy on H and 13% on Li; and the lowest mode of the waves that double the cell, at L, is 276 cm⁻¹, moving the atoms mostly across the wavevector, with 100% of its kinetic energy on Li.", "At 600 K its phonons are strongly damped. Heat then also shifts their frequencies, which is left out, and can change the value by a third or more. Hydrogen's zero-point motion is large, and its effect on the force constants is left out. In our test, r²SCAN gave LiH 1.5 times its measured conductivity, and NaH 3 times a pressed pellet's.", "A separate calculation of its harmonic spectrum, by frozen waves, found no imaginary mode at its own wavevectors.", "The remaining notes are on the crystal's structure and ground state.", "Its volume ends 5% smaller than in the measured structure from which it began, which is beyond the usual error."]}, "run_times": {"this_property": ["Drawing of randomly displaced supercells: 1 s on 4 vCPUs (AMD EPYC).", "r²SCAN single point, 72 runs: from 5 s (18 atoms, 32 k-points) to 13 s (32 atoms, 32 k-points) on 4 vCPUs (AMD EPYC), summing to 8.6 min.", "r²SCAN single point, 4 runs (30 atoms): from 5 s to 6 s (both of those: 60 k-points) on 16 vCPUs (AMD EPYC), summing to 23 s.", "r²SCAN DFPT permittivity and Born charges with their ground state (2 atoms, 8×8×8 k-mesh, 12×12×12 k-mesh for the density and further k-points of its own for the field's response): 8 s on 4 vCPUs (AMD EPYC).", "phono3py and FourPhonon, phonon Boltzmann transport with three-phonon scattering and randomly sampled four-phonon processes, after a fit of force constants to given forces (2 atoms, 9,261 three-phonon q-points): 1.8 min on 16 vCPUs (AMD EPYC).", "Together these used 70 vCPU-minutes."]}}